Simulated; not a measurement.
{"formula": "Ca2Au2ZnIn3", "space_group": "Cm", "property": "relaxed structure and formation energy", "method": {"name": "r²SCAN", "program": "our DFT code", "known_error": "On alloys and other crystals with few anions or none in our tests, it missed measured formation enthalpies by 0.05 eV per atom and volumes by 1.5% on average. Its competing phases and elements may have used any of our builds. Put on one zero, their energies agreed within 0.13 meV per atom in nine of ten, but about one magnetic run in fifty ended in another state."}, "notes": ["A learned potential took the relaxation's first steps, and DFT finished it. No distortion of lower symmetry was looked for, except any that an order of spins or orbitals brings, so the crystal may be unstable against one.", "The values with spin–orbit coupling rest on a further run, with no atom moved. All the others leave it out. In our tests on six compounds, our DFT code and VASP differed by 0.01 eV per atom on average in the coupling's effect on the formation energy.", "The hull is built from a list of measured and predicted phases of these elements, in the same method. Most of those were relaxed by a learned potential and then loosely by DFT, which in a few left the potential's cell as it was.", "In our tests the cohesive energies of 22 transition metals missed by 0.4 eV per atom on average, and a compound carries its elements' errors in proportion.", "The states at the Fermi level are averaged over about 0.1 eV.", "A label such as Ca1 counts that element's sites, in the structure's order.", "The formation energy is relative to fcc Ca, fcc Au, hcp Zn and tetragonal In.", "Our list of phases has no other structure of this formula, so none was compared."], "values": {"formation_energy_eV_per_atom": -0.601, "energy_above_hull_meV_per_atom": 17, "cohesive_energy_eV_per_atom": 3.06, "band_gap_eV": 0.0, "states_at_fermi_level_per_eV_per_atom": 0.36, "unenhanced_sommerfeld_coefficient_mJ_per_K2_per_mol_of_atoms": 0.84, "density_g_per_cm3": 8.13, "volume_Å3_per_atom": 22.57, "magnetic_order": "none", "formation_energy_with_spin_orbit_eV_per_atom": -0.617, "band_gap_with_spin_orbit_eV": 0.0, "states_at_fermi_level_with_spin_orbit_per_eV_per_atom": 0.36, "dimensions_of_bonding": 3, "is_polar": true, "nearest_neighbours_Å": {"Au–Zn": 2.72, "Au–In": 2.81, "Ca–Au": 3.0}, "neighbours": {"Ca1": "3 Au (1 at 3.00 and 2 at 3.21 Å), 7 In at 3.21 to 3.51 Å and 3 Zn (1 at 3.29 and 2 at 3.51 Å)", "Ca2": "3 Au (1 at 3.11 and 2 at 3.14 Å), 2 Zn at 3.19 Å and 8 In at 3.39 to 3.62 Å", "Au1": "2 Zn at 2.72 Å, 4 In (1 at 2.81, 1 at 2.85 and 2 at 2.88 Å) and 3 Ca (1 at 3.00 and 2 at 3.21 Å)", "Au2": "1 Zn at 2.74 Å, 5 In (3 at 2.83 and 2 at 2.90 Å) and 3 Ca (1 at 3.11 and 2 at 3.14 Å)", "Zn": "3 Au (2 at 2.72 and 1 at 2.74 Å), 2 In at 2.87 and 2.90 Å and 5 Ca (2 at 3.19, 1 at 3.29 and 2 at 3.51 Å) [2 more In at 3.49 Å]", "In1": "3 Au (1 at 2.85 and 2 at 2.90 Å), 4 In (1 at 3.01, 1 at 3.04 and 2 at 3.36 Å) and 5 Ca (2 at 3.32, 1 at 3.45 and 2 at 3.62 Å)", "In2": "3 Au (1 at 2.81 and 2 at 2.83 Å), 1 Zn at 2.87 Å, 1 In at 3.01 Å and 5 Ca (2 at 3.21, 1 at 3.39 and 2 at 3.40 Å)", "In3": "3 Au (1 at 2.83 and 2 at 2.88 Å), 1 Zn at 2.90 Å, 3 In (1 at 3.04 and 2 at 3.36 Å) and 5 Ca (1 at 3.41, 2 at 3.43 and 2 at 3.51 Å)"}, "shortest_distances_of_other_pairs_Å": {"Ca–Ca": 3.94}, "lowest_mixture_of_other_formulas": [{"formula": "CaAuIn2", "space_group": "Cmcm", "share_of_atoms": 0.56, "formation_energy_eV_per_atom": -0.638, "structure_is_from": "the Materials Project"}, {"formula": "CaAuIn", "space_group": "Pnma", "share_of_atoms": 0.285, "formation_energy_eV_per_atom": -0.765, "structure_is_from": "the Materials Project"}, {"formula": "Ca4Zn51", "space_group": "R-3", "share_of_atoms": 0.103, "formation_energy_eV_per_atom": -0.196, "structure_is_from": "the Materials Project"}, {"formula": "CaAu2Zn4", "space_group": "P4_2/mnm", "share_of_atoms": 0.052, "formation_energy_eV_per_atom": -0.439, "structure_is_from": "Alexandria"}], "energy_above_that_mixture_meV_per_atom": 17}, "structure": {"cell": {"a": 10.551, "b": 4.538, "c": 7.542, "beta": 91.16}, "sites": [["Ca", "2a", 0, 0, 0], ["Ca", "2a", 0.1543, 0, 0.5293], ["Au", "2a", 0.2845, 0, 0.9895], ["Au", "2a", 0.8597, 0, 0.5186], ["Zn", "2a", 0.7148, 0, 0.8155], ["In", "2a", 0.4366, 0, 0.3068], ["In", "2a", 0.4525, 0, 0.7054], ["In", "2a", 0.7128, 0, 0.2]], "relaxed_in": "r²SCAN", "before_relaxation": {"source": "a calculated one from the Open Quantum Materials Database", "space_group": "Cm", "cell": {"a": 10.637, "b": 4.58, "c": 7.647, "beta": 91.33}, "sites": [["Ca", "2a", 0, 0, 0], ["Ca", "2a", 0.1533, 0, 0.527], ["Au", "2a", 0.2851, 0, 0.9882], ["Au", "2a", 0.8581, 0, 0.5183], ["Zn", "2a", 0.715, 0, 0.8134], ["In", "2a", 0.4363, 0, 0.3059], ["In", "2a", 0.4528, 0, 0.7054], ["In", "2a", 0.7119, 0, 0.1992]]}}, "notes_on_the_results": {"notes": ["No lower state came from starting with parallel spins."]}, "run_times": {"relaxation_and_ground_state": ["The learned potential PET-MAD, first guess at the structure, which DFT may not use (8 atoms): 12 s on 4 vCPUs (AMD EPYC).", "Our DFT code, r²SCAN single point, 4 runs (8 atoms): from 15 s (200 k-points, light settings) to 35 s (200 k-points, spin-polarised, light settings) on 4 vCPUs (AMD EPYC), summing to 93 s.", "Our DFT code, r²SCAN single point (8 atoms, 540 k-points): 13 s on 16 vCPUs (AMD EPYC).", "Our DFT code, r²SCAN relaxation (8 atoms, 240 k-points, 6 steps): 17 s on 16 vCPUs (AMD EPYC).", "Our DFT code, r²SCAN single point with band energies (8 atoms, 240 k-points, bands at 377 k-points): 19 s on 16 vCPUs (AMD EPYC).", "Our DFT code, r²SCAN single point with density of states (8 atoms, 108 k-points, 864-point k-mesh for the density of states): 14 s on 16 vCPUs (AMD EPYC).", "Our DFT code, r²SCAN+SOC single point with density of states (8 atoms, 108 k-points, 864-point k-mesh for the density of states): 61 s on 16 vCPUs (AMD EPYC).", "Together these used 40 vCPU-minutes."]}}